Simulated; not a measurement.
{"formula": "K3LiMg2Cl8", "space_group": "P-3m1", "property": "Bader charges", "method": {"name": "r²SCAN+rVV10, with Bader's analysis of the density", "program": "our DFT code", "known_error": "In our tests on over 100 crystals, our DFT code's and VASP's mean charges of an element differed by 0.01 e in the median, and by about 0.3 e at most, in perchlorates, where our DFT code's match a calculation with all the electrons."}, "notes": ["A Bader charge is not an oxidation state: in a salt it's usually smaller, and in an alloy it also counts how the atoms share the space.", "Our own script averages the atoms' charges, and gives any maximum of the density on a bond between two like atoms of a non-metal or metalloid to those atoms.", "The remaining notes are on the crystal's structure and ground state.", "The gap of a halide in r²SCAN+rVV10 is typically 25 to 35% too narrow, by our tests."], "values": {"mean_charges_e": {"K": 0.89, "Li": 0.92, "Mg": 1.72, "Cl": -0.88}, "mean_basin_volumes_Å3": {"K": 22.8, "Li": 3.6, "Mg": 5.8, "Cl": 36.3}}, "structure": {"cell": {"a": 7.001, "c": 8.806}, "sites": [["K", "1a", 0, 0, 0], ["K", "2d", "1/3", "2/3", 0.3909], ["Li", "1b", 0, 0, 0.5], ["Mg", "2d", "1/3", "2/3", 0.7989], ["Cl", "2d", "1/3", "2/3", 0.0567], ["Cl", "6i", 0.162, 0.838, 0.6805]], "relaxed_in": "r²SCAN+rVV10", "starting_structure": "a calculated one from the Alexandria database"}, "ground_state": {"method": "r²SCAN+rVV10", "program": "our DFT code", "energy_above_hull_meV_per_atom": 78, "magnetic_order": "none"}, "run_times": {"this_property": ["Our DFT code, r²SCAN+rVV10 single point with Bader charges (14 atoms, 135 k-points): 12 s on 4 vCPUs (AMD EPYC)."]}}